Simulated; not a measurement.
{"step": "chain-C6* → CCCC* + C2*", "abbreviations": {"chain-C6": "a chain of bare carbon atoms, C6"}, "face": "PtSi(011)", "about": "Part of a survey of atoms and small clusters of C, B, Si and P, some with N or O, which a precursor or co-reactant might leave in the thermal atomic layer deposition of PtSi on itself. The slab was cut from the crystal at rev-vdW-DF2's lattice (a = 5.657, b = 3.626, c = 5.967 Å), and is 8.2 Å thick, with its lowest 50% of atoms held and Si outermost. In rev-vdW-DF2 it had the lowest surface energy of 37 endings of 9 low-index faces that aren't polar, each in its smallest cell, at chemical potentials midway between those of the film's equilibria with its two neighbouring solids. In rev-vdW-DF2's tests of this slab with Cl, CO and an adatom, a finer k-mesh than the energies' moved an energy of adsorption by up to 0.02 eV (1.4%), and more held layers by 0.11 eV (9.7%), where the percentages are of those energies' mean size.", "method": "Plane-wave PAW DFT in our DFT code. rev-vdW-DF2 made the structures and vibrations, from starts that learned potentials proposed, and r²SCAN+rVV10, optB88-vdW and RPBE are single points on those structures. optB88-vdW is close kin to rev-vdW-DF2, so their agreement shows little, and RPBE has no dispersion, so it binds large fragments too weakly. A star marks what is adsorbed. Each fragment is alone in its cell on a clean face, where a film that grows is crowded and rough. Energies are electronic, with no zero-point energy unless they say so. The slab is Pt48Si48, with its lowest 48 atoms held, in a cell of 1.58 nm² by 22.5 Å, with a dipole correction. Its k-mesh is 2×2 shifted for structures and 2×2 shifted for energies, which are extrapolated from a Gaussian smearing of 0.2 eV. Each energy had a search for lower electronic states. rev-vdW-DF2's also tested for a magnet, and the other methods have spin only where it found one. Wavenumbers are with the slab held still, so by the reduced mass the stretch of a bond to one of its atoms is too low, by up to about half where that atom is much the lighter. Reactants and products are each at their lowest found, and apart, from runs that aren't among those timed here. Atoms count as bonded within 1.22 times the sum of their covalent radii plus 0.1 Å, and hollows of different stacking aren't told apart.", "search": "The learned potential PET-MAD began 18 scans and 40 guesses with the bonds half made, and refined the lowest, which it also tried at 24 other places. Another learned potential climbed from 32 copies of the lowest tops. DFT tried 3 of the lowest paths, and a lower one may exist. Moves between sites and conformers are taken to be faster than the step. One calculator jumped between all these structures, which is the likely cause of any warning on its trajectory's energy.", "known_errors": ["Against 15 barriers of small molecules on Ru, Rh, Ir and NiAl, derived from measurements (three are those of functionals that match molecular beams, one of them RPBE), the mean absolute error was 0.41 eV (46% of the mean size) in rev-vdW-DF2, 0.50 (55%) in r²SCAN+rVV10, 0.35 (39%) in optB88-vdW and 0.16 (18%) in RPBE. On average rev-vdW-DF2 put the 7 from the gas 0.56 eV (77%) too low, the 5 splittings on the surface 0.29 eV (31%) too low and the 3 recombinations 0.28 eV (22%) too high. In rev-vdW-DF2, 29 differences between them of over 0.2 eV (0.87 on average) were 58% off, and 86% had the right sign. So rev-vdW-DF2 missed our pass mark (0.2 eV and 25%, with differences under 50% off and 85% right in sign). RPBE met it. Trends between faces are barely tested. No measured case had a halogen, a precursor or a large ligand, or was on Mo or a silicide.", "No measured case had B, Si, P, a bare cluster or a C–C scission, and the error in an energy of formation grows with each atom.", "A random 162 steps were searched again on PET-MAD alone, about three times as hard and from another seed. In rev-vdW-DF2 its top was over 0.1 eV lower (about 14% of a typical barrier) in 24, and that much higher in 11. Only 10 of the lower ones were converged saddles that lead to the products, and those were at most 0.5 eV lower.", "As a test of the program alone, VASP made r²SCAN+rVV10 single points on the same structures for 1099 steps of smaller fragments without spin. Its barriers differed from our DFT code's by a mean 0.004 eV (0.6% of their mean size), and by at most 0.03."], "outcome": "The top is a saddle that was converged on DFT's forces, with a negative curvature along its mode. DFT relaxations from its two sides gave the structures before and after it. Those could stop at 0.05 eV/Å, so either may be a shelf and no true minimum.", "top_above_the_reactants_eV": {"rev-vdW-DF2": 2.01, "r²SCAN+rVV10": 1.95, "optB88-vdW": 2.06, "RPBE": 2.39, "range": "0.44 eV, 21% of their mean size (0.11 eV without RPBE)"}, "reaction_energy_eV": {"rev-vdW-DF2": 0.92, "r²SCAN+rVV10": 0.77, "optB88-vdW": 0.94, "RPBE": 1.21, "range": "0.44 eV, 46% of their mean size (0.17 eV without RPBE)", "signs": "agree"}, "rates": {"about": "By transition-state theory, at kT/h over the highest in free energy of the top and the two sides, with no tunnelling, diffusion or count of equivalent paths. Where two fragments meet, a constant is per site, and is to be multiplied by both coverages. The adsorbate's atoms vibrate harmonically on a rigid slab, with imaginary modes and those under 50 cm⁻¹ raised to that, which understates the entropy of what is loosely bound.", "°C": [200, 300, 400], "forward": {"rev-vdW-DF2_zero_point_change_to_the_top_eV": -0.09, "rev-vdW-DF2_prefactor_over_the_top_at_300_°C_per_s": "2.8e+12", "log10_rate_constant_per_s": {"rev-vdW-DF2": [-8.0, -4.4, -1.9], "r²SCAN+rVV10": [-7.4, -3.9, -1.5], "optB88-vdW": [-8.6, -4.9, -2.3], "RPBE": [-12.1, -7.8, -4.7], "range": [4.7, 3.9, 3.2], "range_without_RPBE": [1.2, 1.0, 0.8]}}, "backward": {"rev-vdW-DF2_zero_point_change_to_the_top_eV": -0.04, "rev-vdW-DF2_prefactor_over_the_top_at_300_°C_per_s": "4.9e+12", "log10_rate_constant_per_s": {"rev-vdW-DF2": [1.5, 3.4, 4.8], "r²SCAN+rVV10": [0.5, 2.6, 4.2], "optB88-vdW": [1.1, 3.2, 4.6], "RPBE": [0.5, 2.6, 4.1], "range": [1.0, 0.8, 0.7], "range_without_RPBE": [1.0, 0.8, 0.6]}}}, "in_rev-vdW-DF2": {"apart": {"chain-C6*": "C to 1 Si (×2)", "C2*": "C to 1 Si (×2)", "CCCC*": "C to 1 Si (×2)"}, "along_the_path": {"before": {"eV_against_the_top_on_the_structures_mesh": -1.5, "parting_C2–C3_Å": 1.41, "bonded": "C to 1 Si (×2); C to 1 Pt and 1 Si"}, "top": {"eV_against_the_top_on_the_structures_mesh": 0.0, "parting_C2–C3_Å": 2.12, "bonded": "C to 1 Si (×3)"}, "after": {"eV_against_the_top_on_the_structures_mesh": -0.54, "parting_C2–C3_Å": 2.71, "bonded": "C to 1 Si (×3); C to 1 Pt and 1 Si"}}, "at_the_top": {"bonds_to_the_slab_Å": {"C1–Si(s)": [1.79], "C3–Si(s)": [1.83], "C6–Si(s)": [1.82]}, "own_bonds_Å": {"C1–C2": 1.28, "C3–C4": 1.27, "C4–C5": 1.33, "C5–C6": 1.26}, "bader_charge_e": -2.63, "bader_charges_e": {"C1": -0.98, "C2": -0.12, "C3": -0.58, "C4": -0.08, "C5": -0.16, "C6": -0.7}, "work_function_eV": {"clean": 5.07, "with_it": 5.48}, "largest_move_of_a_slab_atom_Å": 0.19, "wavenumbers_cm-1": "324i 104 122 150 209 236 272 291 343 362 428 489 532 560 1101 1686 1839 1916", "structure_Å": "C1 0.00 0.00 1.30; C2 -0.73 -0.88 1.88; C3 -2.78 -0.51 1.49; C4 -3.36 0.55 1.89; C5 -3.94 1.73 1.75; C6 -4.41 2.82 1.29; Si(s) -0.04 1.14 -0.09; Si(s) -2.56 -1.42 -0.08; Si(s) -4.86 4.02 0.01"}}, "run_times": ["a search for a fragment's poses with the learned potential PET-MAD (102 atoms): 1,062 s on 16 vCPUs (Intel Xeon).", "a search for a step's saddles with the learned potential PET-MAD (102 atoms): 1,554 s on 16 vCPUs (AMD EPYC).", "rev-vdW-DF2 search for a saddle and its ends in our DFT code, with the learned potential PET-MAD choosing the steps (102 atoms): 1,463 s on 16 vCPUs (Intel Xeon).", "rev-vdW-DF2 relaxation of a slab in our DFT code (96 atoms): 43 s on 16 vCPUs (AMD EPYC).", "rev-vdW-DF2 single point on a slab in our DFT code, with a search for lower electronic states, 3 runs (96 to 102 atoms): 43 to 514 s each on 16 vCPUs (AMD EPYC, Intel Xeon).", "r²SCAN+rVV10 single point on a slab in our DFT code, with a search for lower electronic states, 2 runs (96 to 102 atoms): 150 to 204 s each on 16 vCPUs (AMD EPYC).", "optB88-vdW single point on a slab in our DFT code, with a search for lower electronic states, 2 runs (96 to 102 atoms): 54 to 59 s each on 16 vCPUs (AMD EPYC, Intel Xeon).", "RPBE single point on a slab in our DFT code, with a search for lower electronic states, 2 runs (96 to 102 atoms): 30 to 36 s each on 16 vCPUs (AMD EPYC).", "searches for saddles and their ends with a learned potential, and not DFT (102 atoms): 22 s on one shared H100.", "rev-vdW-DF2 force constants of an adsorbate by finite differences in our DFT code (102 atoms): 765 s on 16 vCPUs (AMD EPYC)."]}